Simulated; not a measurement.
{"fragment": "CH2", "formula": "CH2", "covered_by": "Cl*, 8 in the cell, or 7.8 a nm²", "face": "Ir(111)", "about": "Part of a network of reactions for the thermal atomic layer deposition of Ir on itself. The slab was cut from the crystal at rev-vdW-DF2's lattice (a = 3.859 Å), and is 11.1 Å thick, with its lowest 67% of atoms held. In rev-vdW-DF2's tests of this slab with Cl, CO and an adatom, a finer k-mesh than the energies' moved an energy of adsorption by up to 0.02 eV (1.0%), a wider cell (where the site was the same) by 0.05 eV (2.3%), and more held layers by 0.06 eV (2.9%), where the percentages are of those energies' mean size.", "method": "Plane-wave PAW DFT in our DFT code. rev-vdW-DF2 made the structures and vibrations, from starts that learned potentials proposed, and r²SCAN+rVV10, optB88-vdW and RPBE are single points on those structures. optB88-vdW is close kin to rev-vdW-DF2, so their agreement shows little. RPBE has no dispersion, so it binds large fragments too weakly, to the slab and to each other. A star marks what is adsorbed. Energies are electronic, with no zero-point energy unless they say so. PET-MAD ran with D3 dispersion. The slab is Ir96, with its lowest 64 atoms held, in a cell of 1.03 nm² by 27.5 Å, with a dipole correction. Its k-mesh is 2×2 shifted for structures and 3×3 shifted for energies, which are extrapolated from a Gaussian smearing of 0.2 eV. Each energy had a search for lower electronic states. rev-vdW-DF2's also tested for a magnet, and the other methods have spin only where it found one. In a bond or a structure the slab's atoms are marked (s) and the layer's (l), and z is from the slab's highest atom under the layer alone. Atoms count as bonded within 1.22 times the sum of their covalent radii plus 0.1 Å, and hollows of different stacking aren't told apart. Wavenumbers are with the slab held still, so by the reduced mass the stretch of a bond to one of its atoms is too low, by up to about half where that atom is much the lighter. The layer is held still too, so the stretch of a heavy atom's bond to one of its light atoms can be several times too low. The layer's copies are spectators, and whatever the equation names is added to them. Every structure has that same count, which stay whole on the slab but are arranged anew, and its energy is taken against the layer alone, as its own search arranged it, which needn't be the lowest way. What is added can squeeze the spectators into the rest of a small cell, which can cost more than on a wide face at this coverage. Only a metal atom that is added, bare or in a complex, may bond to spectators, and not if one of its ligands is their like. Any other bond to one counts as another species, and so as another step. Whether such a layer would form, or last at a process's temperature, isn't tested here.", "the_layer_alone_in_rev-vdW-DF2": {"copies_by_their_bonds": {"Cl to 1 Ir": 4, "Cl to 3 Ir": 4}}, "known_errors": ["Against 9 binding energies of H, O and small molecules on Ru, Rh and Ir, derived from measurements, the mean absolute error was 0.33 eV (29% of the mean size) in rev-vdW-DF2, 0.49 (43%) in r²SCAN+rVV10, 0.33 (29%) in optB88-vdW and 0.29 (25%) in RPBE. In rev-vdW-DF2, all of them were too strong. RPBE's error is mostly that of NH₃ and two alkanes, which it binds too weakly or not at all. In rev-vdW-DF2, 7 differences between them of over 0.2 eV (0.61 on average) were 25% off, and 100% had the right sign. So rev-vdW-DF2 missed our pass mark (0.2 eV and 25%, with differences under 50% off and 85% right in sign). Trends between faces are barely tested. No measured case had a halogen, a precursor or a large ligand, or was on Mo or a compound.", "That check is of clean faces. Among spectators only two values were checked, water's binding among O on Ru and CO's barrier to burning among O on Rh (with 0.44 of a layer, against the measured 0.5), and the mean absolute error was 0.18 eV (20% of the mean size) in rev-vdW-DF2, 0.33 (37%) in r²SCAN+rVV10, 0.18 (21%) in optB88-vdW and 0.27 (30%) in RPBE. These are too few for a pass.", "A lower arrangement may exist. A fragment that is no step's reactant has seldom had such a start.", "Of 161 random states and tops on covered faces, a search twice as long from another seed found one lower by over 0.1 eV for 29 (18%), by 1.12 eV at most, and only a higher one for 25. It found one for 1 of the 2 that had none.", "In 14 random cases with no spin in the narrower cells, VASP's r²SCAN+rVV10 gave the saddles' heights over their two ends within 0.008 eV of this program's on average (1.0% of their mean size), and 0.04 eV at worst."], "search": "The learned potential PET-MAD relaxed 72 starts, and then 32 changes to the lowest. Some were set aside, as it bonded to a spectator (19 starts); a spectator rose out of contact with the slab (1 start). Another learned potential relaxed the lowest again. DFT relaxed 5 of the proposed structures.", "reaction": "CH4(g) → CH2* + H2(g)", "its_energy_eV": {"covered": {"rev-vdW-DF2": 1.4, "r²SCAN+rVV10": 1.47, "optB88-vdW": 1.37, "RPBE": 2.04, "range": "0.67 eV, 43% of their mean size (0.10 eV without RPBE)", "signs": "agree"}, "clean": {"rev-vdW-DF2": 0.65, "r²SCAN+rVV10": 0.64, "optB88-vdW": 0.69, "RPBE": 1.12}}, "rise_from_the_clean_face_eV": {"rev-vdW-DF2": 0.75, "r²SCAN+rVV10": 0.83, "optB88-vdW": 0.68, "RPBE": 0.92, "range": "0.24 eV, 30% of their mean size (0.15 eV without RPBE)", "signs": "agree"}, "in_rev-vdW-DF2": {"bonded": "C to 2 Ir", "bonded_on_the_clean_face": "C to 2 Ir", "bonds_to_the_slab_Å": {"C1–Ir(s)": [2.03, 2.13]}, "own_bonds_Å": {"C1–H2": 1.1, "C1–H3": 1.1}, "bader_charge_e": -0.14, "bader_charges_e": {"C1": -0.26, "H2": 0.05, "H3": 0.07}, "work_function_eV": {"the_layer_alone": 6.01, "with_it": 5.83}, "wavenumbers_cm-1": "239 371 603 660 766 898 1370 2955 3033", "to_the_nearest_spectators_Å": ["H3–Cl(l) 2.79", "H3–Cl(l) 2.81", "H2–Cl(l) 2.84"], "structure_Å": "C1 0.00 0.00 1.68; H2 0.79 0.46 2.29; H3 -0.76 -0.49 2.30; Ir(s) 0.53 -0.98 -0.01; Ir(s) -0.82 1.30 0.21; Cl(l) -1.22 -3.24 2.30; Cl(l) -3.53 -0.18 1.92; Cl(l) 1.99 2.99 1.86"}, "doubts": ["Some of these results are doubtful; see the notes after them."], "notes_on_the_results": {"doubts": ["In rev-vdW-DF2 1 of 2 starts of CH2* on the clean face didn't stay as they were. The lowest of those became CH* + H*, 0.62 eV below the given state, which may be short-lived."]}, "run_times": ["a search for a fragment's layers with the learned potential PET-MAD (112 atoms): 2,053 s on 16 vCPUs (AMD EPYC).", "anneals by molecular dynamics, and relaxations with a learned potential, and not DFT (104 atoms): 101 s on one shared H100.", "relaxations with a learned potential, and not DFT, 2 runs (104 to 107 atoms): 1 s each on one shared H100.", "rev-vdW-DF2 relaxation of a slab in our DFT code, 10 runs (104 to 107 atoms): 65 to 235 s each on 16 vCPUs (AMD EPYC, Intel Xeon).", "rev-vdW-DF2 single point on a slab in our DFT code, with a search for lower electronic states, 4 runs (104 to 107 atoms): 75 to 544 s each on 16 vCPUs (AMD EPYC).", "a search for a fragment's poses with the learned potential PET-MAD (99 atoms): 127 s on 16 vCPUs (AMD EPYC).", "a search for a fragment's poses among spectators with the learned potential PET-MAD (107 atoms): 419 s on 16 vCPUs (AMD EPYC).", "r²SCAN+rVV10 single point on a slab in our DFT code, with a search for lower electronic states, 2 runs (104 to 107 atoms): 242 to 674 s each on 16 vCPUs (AMD EPYC, Intel Xeon).", "optB88-vdW single point on a slab in our DFT code, with a search for lower electronic states, 2 runs (104 to 107 atoms): 56 to 109 s each on 16 vCPUs (AMD EPYC).", "RPBE single point on a slab in our DFT code, with a search for lower electronic states, 2 runs (104 to 107 atoms): 60 to 68 s each on 16 vCPUs (AMD EPYC).", "rev-vdW-DF2 force constants of an adsorbate by finite differences in our DFT code (107 atoms): 487 s on 16 vCPUs (AMD EPYC)."]}